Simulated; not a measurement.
{"formula": "Ba8PdAu3", "space_group": "R-3m", "property": "relaxed structure and formation energy", "method": {"name": "r²SCAN+rVV10", "program": "dft", "known_error": "On layered crystals in our tests, it missed measured formation enthalpies by 0.08 eV per atom and volumes by 1.9% on average. Its competing phases and elements may have used any of our builds. Put on one zero, their energies agreed within 0.13 meV per atom in nine of ten, but about one magnetic run in fifty ended in another state."}, "notes": ["A learned potential took the relaxation's first steps, and DFT finished it. No distortion of lower symmetry was looked for, except any that an order of spins or orbitals brings, so the crystal may be unstable against one.", "The values with spin–orbit coupling rest on a further run, with no atom moved and the spins started along c. All the others leave it out.", "The hull is built from a list of measured and predicted phases of these elements, in the same method. Most of those were relaxed by a learned potential and then loosely by DFT, which in a few left the potential's cell as it was.", "In our tests the cohesive energies of 22 transition metals missed by 0.4 eV per atom on average, and a compound carries its elements' errors in proportion.", "The states at the Fermi level are averaged over about 0.1 eV.", "A label such as Ba1 counts that element's sites, in the structure's order.", "The formation energy is relative to bcc Ba, fcc Pd (ferromagnetic in r²SCAN+rVV10, unlike the real metal; the moments lower that metal by about 10 meV per Pd atom) and fcc Au.", "Our list of phases has no other structure of this formula, so none was compared."], "caution": "Some of these results are doubtful; see the notes after them.", "structure": {"cell": {"a": 9.384, "c": 22}, "sites": [["Ba", "6c", 0, 0, 0.2537], ["Ba", "18h", 0.162, 0.838, 0.0796], ["Pd", "3a", 0, 0, 0], ["Au", "9e", 0.5, 0, 0]], "relaxed_in": "r²SCAN+rVV10", "before_relaxation": {"source": "a calculated one from the Alexandria database", "space_group": "R-3m", "cell": {"a": 9.557, "c": 22.549}, "sites": [["Ba", "6c", 0, 0, 0.2551], ["Ba", "18h", 0.1619, 0.8381, 0.0779], ["Pd", "3a", 0, 0, 0], ["Au", "9e", 0.5, 0, 0]]}}, "values": {"formation_energy_eV_per_atom": -0.486, "energy_above_hull_meV_per_atom": 16, "cohesive_energy_eV_per_atom": 3.29, "band_gap_eV": 0.0, "states_at_fermi_level_per_eV_per_atom": 0.81, "unenhanced_sommerfeld_coefficient_mJ_per_K2_per_mol_of_atoms": 1.91, "density_g_per_cm3": 5.33, "volume_Å3_per_atom": 46.6, "magnetic_order": "ferromagnetic", "kind_of_order_is_decided_in_this_method": false, "net_moment_μB_per_formula_unit": 1.19, "formation_energy_with_spin_orbit_eV_per_atom": -0.483, "band_gap_with_spin_orbit_eV": 0.0, "dimensions_of_bonding": 2, "is_polar": false, "nearest_neighbours_Å": {"Ba–Pd": 3.16, "Ba–Au": 3.23}, "neighbours": {"Ba1": "3 Au at 3.23 Å", "Ba2": "1 Pd at 3.16 Å and 2 Au at 3.26 Å", "Pd": "6 Ba at 3.16 Å [octahedron]", "Au": "6 Ba (2 at 3.23 and 4 at 3.26 Å) [octahedron, angles 84 to 96°]"}, "lowest_mixture_of_other_formulas": [{"formula": "Ba3Au2", "space_group": "R-3", "share_of_atoms": 0.602, "formation_energy_eV_per_atom": -0.629, "structure_is_from": "the Materials Project"}, {"formula": "Ba10Pd3", "space_group": "C2", "share_of_atoms": 0.361, "formation_energy_eV_per_atom": -0.3, "structure_is_from": "our own calculations"}, {"formula": "Ba3Au", "space_group": "P6_322", "share_of_atoms": 0.037, "formation_energy_eV_per_atom": -0.397, "structure_is_from": "our own calculations"}], "energy_above_that_mixture_meV_per_atom": 16}, "notes_on_the_results": {"notes": ["The strongest bonds, judged by their lengths, form layers, and the shortest contact between those is Ba–Ba at 4.65 Å.", "The relaxed crystal is itself among the listed phases, one from Alexandria.", "The magnetic order is undecided, since a rougher run with opposed spins, which are slight within the atomic spheres, ended near or below parallel spins and wasn't followed up. DFT often gives a metal weak moments that the real one lacks, so this one's may not be real.", "Its states at the Fermi level have no value with spin–orbit coupling, since the ground state and the further runs with it and without it don't all have the same net moment, which may or may not be the coupling's doing."]}, "run_times": {"relaxation_and_ground_state": ["The learned potential PET-MAD, first guess at the structure, which DFT may not use (12 atoms): 10 s on 4 vCPUs (Intel Xeon).", "r²SCAN+rVV10 single point, 2 runs (12 atoms): 12 s (4×4×4 k-mesh, light settings) and 25 s (3×3×3 k-mesh, spin-polarised) on 4 vCPUs (AMD EPYC).", "r²SCAN+rVV10 single point, 7 runs (spin-polarised, light settings): from 10 s (12 atoms, 4×4×4 k-mesh) to 50 s (24 atoms, 32 k-points) on 16 vCPUs (AMD EPYC), summing to 2.9 min.", "r²SCAN+rVV10 relaxation, 4 runs (12 atoms): from 16 s (4×4×4 k-mesh, 5 steps) to 37 s (4×4×4 k-mesh, spin-polarised, 5 steps) on 16 vCPUs (AMD EPYC), summing to 1.8 min.", "r²SCAN+rVV10 single point with band energies (12 atoms, 243 k-points, bands at 60 k-points, spin-polarised): 69 s on 16 vCPUs (AMD EPYC).", "r²SCAN+rVV10 single point with density of states (12 atoms, 50 k-points, 400-point k-mesh for the density of states, spin-polarised): 34 s on 16 vCPUs (AMD EPYC).", "r²SCAN+rVV10+SOC single point with density of states (12 atoms, 50 k-points, 400-point k-mesh for the density of states): 2.1 min on 16 vCPUs (AMD EPYC).", "Together these used 2.3 vCPU-hours."]}}